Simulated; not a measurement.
{"formula": "BaY2Se3", "space_group": "P-3m1", "property": "electric field gradients and quadrupole couplings", "method": {"name": "r²SCAN+rVV10", "program": "dft", "known_error": "In our tests on 74 crystals, 83 quadrupole couplings of various elements lay typically 10% from the measured ones, and within 25% four times in five, though small ones can be far off."}, "notes": ["The gradients are for atoms at rest. Vzz is the tensor's principal value of largest size. A coupling is the size of eQVzz/h, for the isotope's tabulated quadrupole moment Q (Stone, IAEA, INDC(NDS)-0833, 2021). A site's number counts its element's sites in the structure's order."], "caution": "Some of these results are doubtful; see the notes after them.", "values": {"sites": {"Ba": {"Vzz_1e21_V_per_m2": -7.72, "asymmetry": 0.0, "Vzz_axis": "along c", "isotope": "137Ba", "quadrupole_coupling_size_MHz": 44.1, "highest_NQR_line_MHz": 22.0}, "Y": {"Vzz_1e21_V_per_m2": 0.47, "asymmetry": 0.0}, "Se1": {"Vzz_1e21_V_per_m2": -2.6, "asymmetry": 0.0}, "Se2": {"Vzz_1e21_V_per_m2": 0.21, "asymmetry": 0.0}}}, "structure": {"cell": {"a": 4.183, "c": 10.638}, "sites": [["Ba", "1a", 0, 0, 0], ["Y", "2d", "1/3", "2/3", 0.3501], ["Se", "1b", 0, 0, 0.5], ["Se", "2d", "1/3", "2/3", 0.8002]], "relaxed_in": "r²SCAN+rVV10", "starting_structure": "a calculated one from the Open Quantum Materials Database"}, "ground_state": {"method": "r²SCAN+rVV10", "program": "dft", "energy_above_hull_meV_per_atom": 10, "magnetic_order": "none"}, "notes_on_the_results": {"notes": ["At Y, Se1 and Se2, a coarser mesh of k-points may change the gradient by up to a quarter, or by 0.04 × 10²¹ V/m² where it is small."]}, "run_times": {"this_property": ["r²SCAN+rVV10 single point with electric field gradients, 2 runs (6 atoms): 7 s (1,125 k-points) and 14 s (3,087 k-points) on 16 vCPUs (AMD EPYC)."]}}